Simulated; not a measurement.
{"step": "SiClF* → SiCl* + F*", "face": "PtSi(011)", "about": "Part of a network of reactions for the thermal atomic layer deposition of PtSi on itself. The slab was cut from the crystal at rev-vdW-DF2's lattice (a = 5.657, b = 3.626, c = 5.967 Å), and is 8.2 Å thick, with its lowest 50% of atoms held and Si outermost. In rev-vdW-DF2 it had the lowest surface energy of 37 endings of 9 low-index faces that aren't polar, each in its smallest cell, at chemical potentials midway between those of the film's equilibria with its two neighbouring solids. In rev-vdW-DF2's tests of this slab with Cl, CO and an adatom, a finer k-mesh than the energies' moved an energy of adsorption by up to 0.02 eV (1.4%), and more held layers by 0.11 eV (9.7%), where the percentages are of those energies' mean size.", "method": "Plane-wave PAW DFT in our DFT code. rev-vdW-DF2 made the structures and vibrations, from starts that learned potentials proposed, and r²SCAN+rVV10, optB88-vdW and RPBE are single points on those structures. optB88-vdW is close kin to rev-vdW-DF2, so their agreement shows little, and RPBE has no dispersion, so it binds large fragments too weakly. A star marks what is adsorbed. Each fragment is alone in its cell on a clean face, where a film that grows is crowded and rough. Energies are electronic, with no zero-point energy unless they say so. The slab is Pt48Si48, with its lowest 48 atoms held, in a cell of 1.58 nm² by 25 Å, with a dipole correction. Its k-mesh is 2×2 shifted for structures and 2×2 shifted for energies, which are extrapolated from a Gaussian smearing of 0.2 eV. Each energy had a search for lower electronic states. rev-vdW-DF2's also tested for a magnet, and the other methods have spin only where it found one. Wavenumbers are with the slab held still, so by the reduced mass the stretch of a bond to one of its atoms is too low, by up to about half where that atom is much the lighter. Reactants and products are each at their lowest found, and apart, from runs that aren't among those timed here. Atoms count as bonded within 1.22 times the sum of their covalent radii plus 0.1 Å, and hollows of different stacking aren't told apart.", "search": "The learned potential PET-MAD began 18 scans and 40 guesses with the bonds half made, and refined the lowest, which it also tried at 24 other places. Another learned potential climbed from 32 copies of the lowest tops. DFT tried 3 of the lowest paths, and a lower one may exist. Moves between sites and conformers are taken to be faster than the step. One calculator jumped between all these structures, which is the likely cause of any warning on its trajectory's energy.", "known_errors": ["Against 15 barriers of small molecules on Ru, Rh, Ir and NiAl, derived from measurements (three are those of functionals that match molecular beams, one of them RPBE), the mean absolute error was 0.41 eV (46% of the mean size) in rev-vdW-DF2, 0.50 (55%) in r²SCAN+rVV10, 0.35 (39%) in optB88-vdW and 0.16 (18%) in RPBE. On average rev-vdW-DF2 put the 7 from the gas 0.56 eV (77%) too low, the 5 splittings on the surface 0.29 eV (31%) too low and the 3 recombinations 0.28 eV (22%) too high. In rev-vdW-DF2, 29 differences between them of over 0.2 eV (0.87 on average) were 58% off, and 86% had the right sign. So rev-vdW-DF2 missed our pass mark (0.2 eV and 25%, with differences under 50% off and 85% right in sign). RPBE met it. Trends between faces are barely tested. No measured case had a halogen, a precursor or a large ligand, or was on Mo or a silicide.", "A random 162 steps were searched again on PET-MAD alone, about three times as hard and from another seed. In rev-vdW-DF2 its top was over 0.1 eV lower (about 14% of a typical barrier) in 24, and that much higher in 11. Only 10 of the lower ones were converged saddles that lead to the products, and those were at most 0.5 eV lower.", "As a test of the program alone, VASP made r²SCAN+rVV10 single points on the same structures for 1099 steps of smaller fragments without spin. Its barriers differed from our DFT code's by a mean 0.004 eV (0.6% of their mean size), and by at most 0.03."], "outcome": "The top is a saddle that was converged on DFT's forces, with a negative curvature along its mode. DFT relaxations from its two sides gave the structures before and after it. Those could stop at 0.05 eV/Å, so either may be a shelf and no true minimum.", "top_above_the_reactants_eV": {"rev-vdW-DF2": 0.63, "r²SCAN+rVV10": 0.64, "optB88-vdW": 0.68, "RPBE": 0.76, "range": "0.13 eV, 19% of their mean size (0.05 eV without RPBE)"}, "reaction_energy_eV": {"rev-vdW-DF2": -0.4, "r²SCAN+rVV10": -0.5, "optB88-vdW": -0.35, "RPBE": -0.42, "range": "0.15 eV, 36% of their mean size (0.15 eV without RPBE)", "signs": "agree"}, "rates": {"about": "By transition-state theory, at kT/h over the highest in free energy of the top and the two sides, with no tunnelling, diffusion or count of equivalent paths. Where two fragments meet, a constant is per site, and is to be multiplied by both coverages. The adsorbate's atoms vibrate harmonically on a rigid slab, with imaginary modes and those under 50 cm⁻¹ raised to that, which understates the entropy of what is loosely bound.", "°C": [200, 300, 400], "forward": {"rev-vdW-DF2_zero_point_change_to_the_top_eV": -0.02, "rev-vdW-DF2_prefactor_over_the_top_at_300_°C_per_s": "2.7e+12", "log10_rate_constant_per_s": {"rev-vdW-DF2": [6.0, 7.1, 7.9], "r²SCAN+rVV10": [5.9, 7.0, 7.9], "optB88-vdW": [5.4, 6.7, 7.5], "RPBE": [4.5, 5.9, 6.9], "range": [1.5, 1.2, 1.0], "range_without_RPBE": [0.6, 0.4, 0.4]}}, "backward": {"rev-vdW-DF2_zero_point_change_to_the_top_eV": -0.01, "rev-vdW-DF2_prefactor_over_the_top_at_300_°C_per_s": "2.7e+12", "log10_rate_constant_per_s": {"rev-vdW-DF2": [1.7, 3.6, 4.9], "r²SCAN+rVV10": [0.5, 2.6, 4.0], "optB88-vdW": [1.6, 3.5, 4.8], "RPBE": [0.0, 2.2, 3.7], "range": [1.7, 1.4, 1.2], "range_without_RPBE": [1.2, 1.0, 0.9]}}}, "in_rev-vdW-DF2": {"apart": {"SiClF*": "Si to 2 Pt and 1 Si", "F*": "F to 1 Si", "SiCl*": "Si to 2 Pt and 1 Si"}, "along_the_path": {"before": {"eV_against_the_top_on_the_structures_mesh": -0.37, "parting_F1–Si2_Å": 1.61, "bonded": "Si to 2 Pt"}, "top": {"eV_against_the_top_on_the_structures_mesh": 0.0, "parting_F1–Si2_Å": 2.13, "bonded": "F to 1 Si; Si to 2 Pt"}, "after": {"eV_against_the_top_on_the_structures_mesh": -0.91, "parting_F1–Si2_Å": 4.1, "bonded": "F to 1 Si; Si to 3 Pt and 2 Si"}}, "at_the_top": {"bonds_to_the_slab_Å": {"F1–Si(s)": [1.74], "Si2–Pt(s)": [2.35, 2.35]}, "own_bonds_Å": {"F1–Si2": 2.13, "Si2–Cl3": 2.05}, "bader_charge_e": 0.1, "bader_charges_e": {"F1": -0.87, "Si2": 1.68, "Cl3": -0.71}, "work_function_eV": {"clean": 5.07, "with_it": 4.99}, "d_band_centre_of_the_bonded_atoms_when_clean_eV": -3.4, "largest_move_of_a_slab_atom_Å": 0.29, "wavenumbers_cm-1": "109i 59 77 159 176 220 301 455 565", "structure_Å": "F1 0.00 0.00 1.34; Si2 1.99 0.58 0.87; Cl3 2.28 1.44 2.71; Si(s) -0.77 0.28 -0.20; Pt(s) 1.18 1.58 -1.09; Pt(s) 3.26 -0.62 -0.69"}}, "run_times": ["a search for a fragment's poses with the learned potential PET-MAD (99 atoms): 400 s on 16 vCPUs (AMD EPYC).", "a search for a step's saddles with the learned potential PET-MAD (99 atoms): 708 s on 16 vCPUs (AMD EPYC).", "rev-vdW-DF2 search for a saddle and its ends in our DFT code, with the learned potential PET-MAD choosing the steps (99 atoms): 920 s on 16 vCPUs (AMD EPYC).", "rev-vdW-DF2 relaxation of a slab in our DFT code (96 atoms): 43 s on 16 vCPUs (AMD EPYC).", "rev-vdW-DF2 single point on a slab in our DFT code, with a search for lower electronic states, 3 runs (96 to 99 atoms): 25 to 328 s each on 16 vCPUs (AMD EPYC).", "r²SCAN+rVV10 single point on a slab in our DFT code, with a search for lower electronic states, 2 runs (96 to 99 atoms): 137 to 174 s each on 16 vCPUs (AMD EPYC).", "optB88-vdW single point on a slab in our DFT code, with a search for lower electronic states, 2 runs (96 to 99 atoms): 42 to 54 s each on 16 vCPUs (AMD EPYC).", "RPBE single point on a slab in our DFT code, with a search for lower electronic states, 2 runs (96 to 99 atoms): 25 to 26 s each on 16 vCPUs (AMD EPYC).", "searches for saddles and their ends with a learned potential, and not DFT (99 atoms): 30 s on one shared H100.", "rev-vdW-DF2 force constants of an adsorbate by finite differences in our DFT code (99 atoms): 376 s on 16 vCPUs (AMD EPYC)."]}